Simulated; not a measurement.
{"formula": "LaOs2", "space_group": "P6_3/mmc", "property": "relaxed structure and ground state", "method": {"name": "optB88-vdW", "program": "VASP 6.6.1", "in_general": "The crystal is relaxed with density functional theory in VASP, a plane-wave PAW code, using optB88-vdW, a nonlocal van der Waals functional, with spin. DFT starts from a learned potential's guess (PET-MAD or PET-OMat) where that lies near the starting structure, and from the starting structure too where the guess goes far. A few collinear magnetic orders are tried wherever a moment survives, and the relaxation keeps the starting symmetry unless such an order lowers it. All this is at 0 K, for perfectly ordered crystals, without zero-point energy, spin–orbit coupling or a Hubbard U. VASP gives the energies, forces and stresses, and our own optimiser moves the atoms and the cell, with the stress corrected for the finite cutoff."}, "values": {"volume_Å3_per_atom": 19.42, "density_g_per_cm3": 14.8, "formation_energy_eV_per_atom": -0.13, "band_gap_eV": 0.0, "magnetic_order": "none"}, "structure": {"cell": {"a": 5.377, "c": 9.309}, "sites": [["La", "4f", "1/3", "2/3", 0.0653], ["Os", "2a", 0, 0, 0], ["Os", "6h", 0.8306, 0.6612, 0.25]], "relaxed_in": "optB88-vdW", "starting_structure": "a calculated one from the Materials Project", "before_relaxation": {"space_group": "P6_3/mmc", "cell": {"a": 5.346, "c": 9.327}, "sites": [["La", "4f", "1/3", "2/3", 0.0651], ["Os", "2a", 0, 0, 0], ["Os", "6h", 0.8308, 0.6616, 0.25]]}}, "notes_on_the_results": {"notes": ["Relaxed LaOs₂: space group P6_3/mmc, 12 atoms in the primitive cell, 19.42 Å³ per atom, 14.80 g/cm³", "Neighbours: La has 12 Os (3 at 3.16, 6 at 3.19 and 3 at 3.31 Å) and 4 La (3 at 3.33 and 1 at 3.44 Å). Os1 has 6 Os at 2.81 Å and 6 La at 3.16 Å [icosahedron]. Os2 has 6 Os (2 at 2.64, 2 at 2.73 and 2 at 2.81 Å) and 6 La (4 at 3.19 and 2 at 3.31 Å) [icosahedron].", "Formation energy: −0.130 eV per atom, from double hcp La (space group P6_3/mmc) and hcp Os (space group P6_3/mmc).", "Magnetism: no moments. No lower state came from starting with parallel or opposed spins.", "Band gap (optB88-vdW): none, so it is a metal. The density of states at the Fermi level, averaged over about 0.1 eV, is 1.11 per eV per atom."]}, "run_times": {"this_calculation": ["VASP, optB88-vdW single point, 10 runs (12 atoms): from 90 s (144 k-points, light settings) to 5.0 min (144 k-points, spin-polarised, light settings) on 16 vCPUs, summing to 30 min.", "The learned potential PET-OMat, finite-difference Hessian to precondition DFT's relaxation (12 atoms): 10 s on 4 vCPUs (AMD EPYC).", "VASP, optB88-vdW relaxation (12 atoms, 144 k-points, 6 steps): 10 min on 16 vCPUs (AMD EPYC).", "VASP, optB88-vdW single point with band energies (12 atoms, 320 k-points, bands at 64 k-points): 5.1 min on 16 vCPUs (Intel Xeon).", "Together these used 12 vCPU-hours."]}}